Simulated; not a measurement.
{"formula": "CrPd12Ag3", "space_group": "P4/mmm", "property": "magnetic ground state among collinear orders", "method": {"name": "r²SCAN", "program": "dft", "known_error": "On metals of V to Ni other than oxides and halides in our tests, it told rightly whether a magnet has a net moment or is an antiferromagnet in 82 of 96, made strong magnets' net moments 14% too large on average, and gave moments to 13 of 22 that have no magnetic order. Its competing phases and elements may have used any of our builds. Put on one zero, their energies agreed within 0.13 meV per atom in nine of ten, but about one magnetic run in fifty ended in another state."}, "notes": ["The moments are spins alone, and a site's is that within a sphere whose radius is about 0.4 of its atom's shortest bond.", "r²SCAN puts the magnetic metals Cr, Fe and Co too low in energy beside many of their compounds, so one that has been made can seem unstable, most of all where that element is among its competing phases.", "Plain r²SCAN's moments in the antiferromagnetic metals that we tested were about right where the measured ones are large, but 1 to 2 μB too high where those are about 2 μB or less. Plain r²SCAN also gives moments, small or large, to many metals that have no magnetic order."], "caution": "Some of these results are doubtful; see the notes after them.", "structure": {"cell": {"a": 3.938, "c": 15.74}, "sites": [["Cr", "1a", 0, 0, 0], ["Pd", "1c", 0.5, 0.5, 0], ["Pd", "1d", 0.5, 0.5, 0.5], ["Pd", "2h", 0.5, 0.5, 0.2471], ["Pd", "4i", 0, 0.5, 0.1199], ["Pd", "4i", 0, 0.5, 0.3738], ["Ag", "1b", 0, 0, 0.5], ["Ag", "2g", 0, 0, 0.2476]], "relaxed_in": "r²SCAN", "starting_structure": "a calculated one from the Alexandria database"}, "values": {"magnetic_order": "antiferromagnetic", "kind_of_order_is_decided_in_this_method": true, "net_moment_μB_per_formula_unit": 0.0, "site_moments_μB": {"Cr": [3.31, -3.31]}, "list_of_orders": [{"order": "the ground state's order (spins opposed in all of the Cr–Cr pairs at 3.95 Å and all at 15.66 Å)", "energy_meV_per_magnetic_atom": -120}, {"order": "spins opposed in all of the Cr–Cr pairs at 3.95 Å and none at 15.66 Å", "energy_meV_per_magnetic_atom": -119}, {"order": "spins opposed in half of the Cr–Cr pairs at 3.95 Å and none at 15.66 Å", "energy_meV_per_magnetic_atom": -12.0}, {"order": "spins opposed in half of the Cr–Cr pairs at 3.95 Å and all at 15.66 Å", "energy_meV_per_magnetic_atom": -7.6}, {"order": "parallel spins", "energy_meV_per_magnetic_atom": 0}]}, "ground_state": {"method": "r²SCAN", "program": "dft", "energy_above_hull_meV_per_atom": 11}, "notes_on_the_results": {"notes": ["By their coarse meshes of k-points, the list's energies can be several meV off.", "Spins are opposed in all of the Cr–Cr pairs at 3.94 Å and in none at 5.57 Å. The spins form alternating (111) layers, 2.7 Å apart.", "This is the lowest state found from six collinear starts. The list's distances and energies, per Cr, are from rougher runs with fewer k-points, on the structure relaxed from parallel spins. With the two compared states relaxed and with the full k-points, this state lies 112 meV per Cr below parallel spins. The list leaves out further states, from +14.0 up."]}}